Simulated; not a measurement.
{"formula": "Ca4PdPt2Ag", "space_group": "R-3m", "property": "optical response and colour of a metal", "method": {"name": "r²SCAN", "program": "dft", "known_error": "In our tests on 21 metals, its reflectance near 633 nm missed the measured one by 4 percentage points in the median, but by 19 to 28 in copper, TiN and AuAl₂, and in an earlier test by 38 in VN."}, "notes": ["The spectrum is that of independent particles, without local fields or spin–orbit coupling. The free electrons' damping isn't calculated, but taken as 0.1 eV. The transitions between bands are smeared by 0.1 eV, and their lifetimes, which would smooth peaks and dips, are left out.", "A reflectance is a flat surface's at normal incidence, and the colour is that of its mirror reflection in daylight. They and ε are means over polarisations. The film is free-standing and has that mean ε, and the sunlight is AM1.5G. The sphere is far smaller than the wavelength, and a value for a range is a mean over photon energy.", "The lowest plasmon is taken as the first energy at which ε₁ rises through zero with an ε₂ under 2, or under 5 if that zero is sharp. The strongest peak of energy loss can lie far higher. Over 8 eV ε₁ often grazes zero, so the plasmon can be many eV wide, and another zero could have counted. Its energy hasn't been tested against measurement."], "structure": {"cell": {"a": 4.978, "c": 24.38}, "sites": [["Ca", "6c", 0, 0, 0.1222], ["Ca", "6c", 0, 0, 0.3723], ["Pd", "3a", 0, 0, 0], ["Pt", "6c", 0, 0, 0.2483], ["Ag", "3b", 0, 0, 0.5]], "relaxed_in": "r²SCAN", "starting_structure": "a calculated one from the Alexandria database"}, "values": {"unscreened_plasma_energy_of_free_electrons_eV": 4.48, "polarisation_of_plasmon_and_onset": "none, as they are those of the mean ε", "lowest_plasmon_eV": 10.02, "interband_onset_eV": null, "reflectance_percent": {"450 nm": 55, "550 nm": 65, "633 nm": 71, "650 nm": 72}, "permittivity_at_633_nm": {"ε1": -12, "ε2": 11}, "interband_ε2": {"0.5 eV": 31, "0.75 eV": 22, "1 eV": 28, "1.25 eV": 48, "1.5 eV": 31, "2 eV": 10, "3 eV": 5.1, "5 eV": 3.5}, "plasmonic_quality_−ε1/ε2_at_633_nm": 1.1, "colour_CIELAB": {"L*": 84, "a*": 2, "b*": 8, "C*": 8}, "sunlight_absorbed_by_an_opaque_piece_percent": 34, "daylight_through_a_10_nm_film_percent": 39, "width_of_hyperbolic_range_eV": 0.0, "absorption_of_a_small_sphere_in_water_um2_per_um3": {"400 to 700 nm": 32, "700 to 1350 nm": 3.8}, "mean_interband_ε2_from_800_to_2500_nm": 32}, "ground_state": {"method": "r²SCAN", "program": "dft", "energy_above_hull_meV_per_atom": 28, "magnetic_order": "none"}, "notes_on_the_results": {"notes": ["The mean ε₁ first rises through zero at 0.90 eV, but with an ε₂ of 26 that is too damped to count as a plasmon. The lowest zero that is sharp, or has little loss, is the plasmon at 10.02 eV.", "Up to 8 eV, the mean ε₂ of the transitions between bands has local peaks of 47 at 1.3 eV and 5.4 at 5.9 eV. It is already over 1 at 0.3 eV, the lowest energy that is looked at, so no onset is given. A clear window, in which it stays under 1 just above the plasmon, is looked for only where the plasmon lies under 5 eV.", "Between 0.5 and 5 eV, a small sphere of it in water absorbs with its most prominent peak at 4.00 eV, where its cross-section for each volume is 73 μm² per μm³ and ε is −0.82 + 4.0i. The sphere's plasmon needs ε₁ near −3.5 and a small ε₂.", "From 6.12 eV to 6.26 eV, ε₁ is negative for one polarisation and positive for another. But to count as hyperbolic it has to be larger in size than ε₂ in both, and no such range is 0.05 eV wide. Within that stretch it comes nearest at 6.20 eV, where ε is 0.33 + 5.1i across c and −0.10 + 5.1i along c."]}, "run_times": {"this_property": ["r²SCAN single point with independent-particle optics (8 atoms, 392 k-points, 144 bands, k·p interpolation between the k-points): 80 s on 4 vCPUs (AMD EPYC)."]}}